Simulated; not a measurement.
{"formula": "Sr2TiMoO6", "space_group": "Pmmm", "property": "band gap", "method": {"name": "HSE06, without phonons or spin–orbit coupling", "program": "dft", "known_error": "In our tests HSE06 left no gap in two magnets that are measured to have one of about 1 eV or more."}, "notes": ["The calculation keeps the crystal's symmetry, so it could miss a gap that needs orbitals or charges to order, or atoms to pair.", "Spin–orbit coupling, which is left out, can open a gap in a partly filled 4d or 5d shell.", "An atomic sphere holds only a third to three quarters of a 4d or 5d ion's spin.", "The remaining notes are on the crystal's structure and ground state.", "r²SCAN+U can choose the wrong magnetic order, or give one to a crystal that really has none.", "With a U, an order of the d orbitals can distort a crystal far more than it really does."], "caution": "The crystal's structure or ground state is in some doubt; see the notes after the results.", "values": {"band_gap_eV": 0.0, "sizes_of_the_largest_moments_within_atomic_spheres_μB": {"Mo": 0.9}}, "structure": {"cell": {"a": 3.909, "b": 3.989, "c": 7.965}, "sites": [["Sr", "2q", 0, 0, 0.2404], ["Ti", "1f", 0.5, 0.5, 0], ["Mo", "1h", 0.5, 0.5, 0.5], ["O", "1b", 0.5, 0, 0], ["O", "1d", 0.5, 0, 0.5], ["O", "1e", 0, 0.5, 0], ["O", "1g", 0, 0.5, 0.5], ["O", "2t", 0.5, 0.5, 0.2428]], "relaxed_in": "r²SCAN+U (U = 1.4 eV on Ti and 2.7 eV on Mo)", "starting_structure": "a guess, made by putting other elements into another crystal's structure, and relaxing or resizing it with learned potentials"}, "ground_state": {"method": "r²SCAN+U", "program": "dft", "energy_above_hull_meV_per_atom": 11, "band_gap_eV": 0.0, "magnetic_order": "antiferromagnetic", "kind_of_order_is_decided_in_this_method": false}, "notes_on_the_results": {"notes": ["The remaining notes are on the crystal's structure and ground state.", "The crystal's structure is within 0.1 Å of space group P4/mmm.", "The crystal's relaxation began in space group P4/mmm with 10 atoms in the primitive cell, and didn't keep that symmetry.", "The magnetic order is undecided, since the states that were compared may fill their orbitals differently.", "The crystal comes out as a metal with its U, which suits insulators: a U favours moments, and an order of charges or orbitals that would open a gap can be missed."]}, "run_times": {"this_property": ["HSE06 single point with band energies, 2 runs (20 atoms, 64 k-points, bands at 6 k-points, spin-polarised): 2.4 to 4.0 min each on 16 vCPUs (Intel Xeon).", "PBEsol+U single point, 6 runs (20 atoms, 12 k-points, spin-polarised): 4 to 6 s each on 4 vCPUs (AMD EPYC), summing to 30 s.", "PBEsol+U search for the lowest filling of the orbitals (20 atoms, 12 k-points, spin-polarised, light settings): 58 s on 4 vCPUs (AMD EPYC).", "Together these used 1.8 vCPU-hours."]}}